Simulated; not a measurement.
{"formula": "W", "space_group": "Im-3m", "property": "the elastic constants, and the bulk, shear and Young's moduli", "method": {"name": "small strains, starting from the crystal as relaxed in LAK", "program": "VASP 6.6.1", "run_in": "LAK", "as_run": ["VASP strained the relaxed crystal, in LAK."], "in_general": "The cell is strained slightly along each independent direction, its atoms are relaxed, and the elastic constants are read from the stresses, in the ground state's own method and magnetic order. The moduli are Hill's means for a dense polycrystal at 0 K. They say how a perfect crystal gives at first, and nothing of when it yields or breaks. Our DFT code, VASP or ABINIT gives the forces and stresses, and our own scripts fit the constants to them. Outside our DFT code they also relax the atoms, and they correct VASP's stress for its cutoff."}, "notes": ["VASP strained the relaxed crystal, in LAK."], "structure": {"cell": {"a": 3.2}, "sites": [["W", "2a", 0, 0, 0]], "relaxed_in": "LAK", "starting_structure": "a measured one from the Crystallography Open Database"}, "values": {"bulk_modulus_in_GPa": 307, "shear_modulus_in_GPa": 161, "Young's_modulus_in_GPa": 411}, "notes_on_the_results": {"notes": ["Elastic constants in GPa (atoms relaxed under strains of about 2%): C₁₁ = 536, C₁₂ = 192, C₄₄ = 154.", "A polycrystal, by Hill's mean: bulk modulus 307 GPa, shear modulus 161 GPa, Young's modulus 411 GPa, Poisson's ratio 0.28."]}, "run_times": {"this_calculation": ["The learned potential PET-OMat, finite-difference Hessian to precondition DFT's relaxation, 2 runs (1 atom): 1 s each on 4 vCPUs (AMD EPYC).", "VASP, LAK relaxation in a fixed cell for the elastic constants, 2 runs (1 atom, 29×29×29 k-mesh, 1 step): 95 s to 1.7 min each on 16 vCPUs (AMD EPYC).", "Together these used 53 vCPU-minutes."]}}